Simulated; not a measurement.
{"material": "amorphous SiO₂/largely crystalline HfO₂ with an oxide layer of 50% Be and 50% Ti", "family": "dipole layers between amorphous silica and largely crystalline hafnia", "design": {"dopant": "Ti", "codopant": "Be", "share": 50}, "added_cations_1e14_per_cm2": {"Be": 3.63, "Ti": 3.63}, "method": "Learned potentials made this structure. NEP89 quenched the two films, and PET-MAD relaxed them, and then, with every mass set to 25 u, melted the middle of the stack at 5000 K, held it at 3200 K for 4.5 ps, cooled it to 1400 K in 9 ps and then to 100 K, and relaxed it. r²SCAN at 500 eV (PAW, Γ point, dipole correction) then relaxed it for up to 12 steps, towards 0.12 eV/Å. Atoms tagged 0 stayed where the potentials put them, and those tagged 2 moved as one body. The undoped stacks' and crystalline oxides' values were calculated beforehand in the DFT code, with the same PAW files. A threshold shift is the vacuum step of a blank, which is the same stack with a layer of HfO₂, less this stack's.", "check_against_measurements": "This method missed its check: for six elements, differences between mean shifts were 0.32 V off, where 0.25 was allowed and predicting no change gives 0.44. That supports a large change's direction, and not its size. The other quantities are unchecked. No measured shift was compared for Be. Measured with Ti alone, in other stacks: about +0.25 V for 1 nm of its oxide (Maeng et al., Applied Physics Letters 96, 082905, 2010).", "limits": "There is no silicon channel, gate metal or fixed charge, and the layer was put at the interface by hand. The potentials have no explicit long-range electrostatics. PET-MAD's energies favour large dipoles more than r²SCAN's do, so it probably exaggerates differences between layers. The slab's free faces can set its gap. The melt's height is fixed by an assumed volume for each oxide, which the added thickness mostly repeats.", "note": "This is one small glass. Its step scatters from glass to glass by 0.6 to 1.2 V, depending on the layer, so only the mean of many is a prediction. A state's shares are as the DFT code divides it among the atoms, and another division would give other shares.", "zero_of_the_shifts": "The blank only adds HfO₂ to HfO₂, which should shift nothing, yet its vacuum step lies 0.26 ± 0.05 V from that of the stack with no layer, for an unknown cause. So the zero of these shifts is unsure by about that much, and those from the blank were mostly more negative than the measured ones.", "threshold_shift_of_all_cells_V": {"mean": 0.081, "standard_error": 0.068, "cells": 128, "mean_from_the_stack_with_no_layer": 0.345}, "r2SCAN": {"vacuum_step_hafnia_less_silica_eV": -2.312, "slab_gap_eV": 2.909, "highest_filled_state_shares": {"Si": 0.03, "O": 0.93, "Hf": 0.0, "Be": 0.03, "Ti": 0.0}, "lowest_empty_state_shares": {"Si": 0.0, "O": 0.2, "Hf": 0.05, "Be": 0.0, "Ti": 0.74}, "threshold_shift_V": 0.833, "largest_force_left_eV_per_angstrom": 0.111, "dopants": {"Be": {"effective_coordination_number": 3.07, "oxygen_bond_angstrom": 1.568, "share_of_its_oxygens_on_Si": 0.58, "share_of_its_oxygens_on_Hf": 0.42}, "Ti": {"effective_coordination_number": 4.71, "oxygen_bond_angstrom": 1.9, "share_of_its_oxygens_on_Si": 0.2, "share_of_its_oxygens_on_Hf": 0.75}}, "Si_O_Si_bridges": 41, "oxygens_on_one_Si": 14, "O_O_bonds": 0}, "structure_from_the_learned_potentials": {"cell_angstrom": [10.5, 10.5, 28.0], "elements": "Si O Si O O O O O O Si O O Si O O O Si O O O Si O O O Si O O O O O Si O Si Si Si Si Si Si O O O O O Si Si O O O Si O O Si O Si Si O O Si O Si O O O O Si O O O O O Si O O Hf O O O O O O O O Hf Hf O Hf O O Hf O O O O O O O O O Hf Hf Hf Hf Hf Hf Hf O Hf O O O O O Hf Hf Hf Hf O O O Hf O O O Hf O O O Hf O O O O O Hf Hf O O O O Hf O Hf O O O Be O Ti O O O Ti Be O Be Be Ti O O O O O O Ti", "tags": "00101001100001000111111100000101000011100011011011010110011001000110111021122122111211212121211222121211122111121121221122221122221212211212122111111111111111111111", "positions_angstrom": [[4.132, 8.754, 5.734], [2.688, 8.373, 5.032], [9.52, 0.492, 15.555], [7.721, 10.191, 6.095], [9.15, 9.648, 14.778], [3.812, 10.216, 6.341], [1.936, 1.716, 5.852], [1.738, 2.35, 10.328], [4.815, 8.517, 11.859], [5.612, 3.394, 6.445], [0.353, 2.418, 7.942], [10.269, 0.332, 6.448], [8.254, 7.881, 8.269], [6.602, 2.974, 10.484], [8.756, 3.938, 7.704], [3.432, 5.638, 8.152], [9.342, 2.672, 8.535], [2.266, 0.362, 12.521], [2.391, 7.577, 12.005], [4.046, 3.43, 9.851], [3.838, 7.447, 11.245], [6.098, 5.407, 9.756], [9.247, 2.954, 10.089], [1.258, 6.63, 9.775], [0.407, 1.832, 6.403], [3.043, 1.366, 8.121], [9.001, 9.326, 8.252], [4.945, 4.82, 6.022], [0.233, 7.231, 5.353], [0.602, 9.049, 11.039], [9.237, 6.753, 5.792], [3.561, 7.766, 9.661], [8.638, 3.799, 6.077], [2.546, 6.866, 8.777], [3.883, 5.871, 6.597], [1.753, 7.31, 5.879], [0.979, 7.449, 11.157], [3.686, 1.175, 12.238], [3.968, 0.998, 10.642], [9.83, 2.774, 5.576], [2.514, 5.866, 5.702], [5.71, 3.415, 8.05], [10.125, 0.471, 12.518], [9.753, 1.977, 13.05], [7.04, 8.724, 5.876], [8.33, 7.174, 14.211], [9.351, 1.829, 14.662], [8.46, 1.379, 8.057], [5.578, 3.857, 9.573], [8.334, 2.477, 12.433], [4.424, 7.41, 6.622], [7.879, 8.641, 14.66], [5.634, 8.903, 5.071], [7.233, 6.161, 10.663], [8.047, 3.335, 11.114], [9.16, 6.843, 7.415], [8.917, 5.226, 5.364], [3.151, 2.032, 9.648], [8.003, 7.239, 9.722], [3.354, 1.25, 6.553], [6.888, 8.104, 7.397], [0.102, 6.645, 12.222], [7.098, 3.296, 5.78], [4.581, 2.198, 6.041], [8.854, 0.055, 7.207], [5.617, 4.49, 13.12], [2.795, 5.521, 13.813], [1.863, 7.658, 7.499], [8.101, 4.955, 11.372], [6.809, 6.973, 12.002], [0.895, 9.985, 12.355], [8.114, 7.74, 5.129], [9.124, 1.395, 22.914], [6.737, 1.606, 17.205], [7.962, 4.863, 19.335], [6.315, 1.393, 22.964], [9.125, 4.898, 22.912], [7.958, 1.395, 19.24], [1.385, 3.144, 21.152], [3.88, 8.394, 22.915], [5.15, 6.136, 17.231], [8.693, 0.485, 16.979], [1.159, 6.644, 13.934], [10.419, 10.142, 22.541], [0.469, 2.934, 12.728], [4.136, 3.126, 18.823], [3.875, 1.4, 22.91], [2.219, 6.516, 17.71], [7.752, 1.395, 21.441], [5.536, 3.334, 17.297], [3.916, 6.643, 20.955], [0.627, 0.5, 15.954], [9.131, 8.396, 22.915], [3.171, 2.78, 12.477], [1.076, 9.004, 13.657], [3.872, 4.898, 22.916], [6.314, 4.893, 22.965], [3.91, 3.151, 20.955], [9.214, 4.774, 16.008], [5.169, 6.644, 22.541], [5.375, 7.853, 16.126], [2.504, 4.895, 21.439], [9.3, 3.062, 18.872], [9.103, 6.656, 18.777], [3.891, 6.677, 18.826], [6.635, 3.145, 21.152], [10.422, 6.644, 22.536], [2.787, 4.815, 19.343], [6.732, 9.316, 13.625], [2.706, 10.475, 17.171], [2.801, 8.412, 19.408], [9.161, 3.143, 20.958], [1.496, 1.609, 17.568], [2.122, 9.505, 15.345], [7.752, 4.895, 21.441], [3.873, 10.07, 18.802], [9.164, 10.143, 20.957], [1.065, 4.895, 22.962], [8.052, 8.412, 19.284], [9.243, 10.027, 18.808], [1.065, 1.393, 22.968], [6.321, 8.396, 22.966], [6.638, 10.143, 21.149], [5.164, 3.145, 22.539], [0.15, 5.258, 14.797], [4.905, 8.507, 18.082], [6.64, 6.646, 21.154], [5.172, 10.143, 22.539], [1.388, 10.145, 21.153], [3.915, 10.141, 20.958], [10.395, 8.434, 18.227], [9.165, 6.646, 20.955], [5.202, 1.145, 18.494], [2.507, 8.396, 21.441], [2.501, 1.395, 21.442], [2.739, 1.455, 19.284], [5.299, 4.861, 19.288], [1.391, 6.646, 21.147], [7.908, 6.043, 17.194], [10.415, 3.143, 22.541], [0.083, 4.757, 19.321], [7.756, 8.395, 21.442], [1.071, 8.393, 22.964], [1.273, 7.838, 15.802], [10.406, 6.091, 17.267], [0.884, 7.403, 17.262], [8.011, 3.342, 17.281], [3.917, 4.597, 12.723], [3.946, 8.89, 15.232], [0.027, 1.274, 18.862], [4.063, 5.837, 11.393], [6.957, 5.773, 13.688], [6.137, 8.342, 12.497], [5.73, 6.676, 14.576], [5.899, 0.225, 14.141], [1.639, 2.737, 11.794], [1.34, 4.83, 18.016], [7.806, 4.55, 14.707], [7.15, 8.657, 16.116], [2.611, 3.291, 17.432], [0.106, 3.378, 17.183], [6.287, 0.857, 15.518], [4.812, 0.76, 13.248], [6.485, 4.867, 17.877]]}, "structure_after_r2SCAN": {"cell_angstrom": [10.5, 10.5, 28.0], "elements": "Si O Si O O O O O O Si O O Si O O O Si O O O Si O O O Si O O O O O Si O Si Si Si Si Si Si O O O O O Si Si O O O Si O O Si O Si Si O O Si O Si O O O O Si O O O O O Si O O Hf O O O O O O O O Hf Hf O Hf O O Hf O O O O O O O O O Hf Hf Hf Hf Hf Hf Hf O Hf O O O O O Hf Hf Hf Hf O O O Hf O O O Hf O O O Hf O O O O O Hf Hf O O O O Hf O Hf O O O Be O Ti O O O Ti Be O Be Be Ti O O O O O O Ti", "tags": "00101001100001000111111100000101000011100011011011010110011001000110111021122122111211212121211222121211122111121121221122221122221212211212122111111111111111111111", "positions_angstrom": [[4.132, 8.754, 5.734], [2.688, 8.373, 5.032], [9.432, 0.231, 15.559], [7.721, 10.191, 6.095], [9.016, 9.428, 14.744], [3.812, 10.216, 6.341], [1.936, 1.716, 5.852], [1.729, 2.264, 10.337], [4.674, 8.382, 11.981], [5.612, 3.394, 6.445], [0.353, 2.418, 7.942], [10.269, 0.332, 6.448], [8.254, 7.881, 8.269], [6.623, 2.89, 10.467], [8.756, 3.938, 7.704], [3.432, 5.638, 8.152], [9.342, 2.672, 8.535], [2.171, 0.172, 12.412], [2.283, 7.377, 12.034], [4.067, 3.338, 9.92], [3.742, 7.32, 11.291], [6.096, 5.334, 9.768], [9.259, 2.946, 10.099], [1.245, 6.542, 9.739], [0.407, 1.832, 6.403], [3.043, 1.366, 8.121], [9.001, 9.326, 8.252], [4.945, 4.82, 6.022], [0.233, 7.231, 5.353], [0.474, 8.849, 11.081], [9.237, 6.753, 5.792], [3.518, 7.739, 9.724], [8.638, 3.799, 6.077], [2.546, 6.866, 8.777], [3.883, 5.871, 6.597], [1.753, 7.31, 5.879], [0.896, 7.264, 11.15], [3.613, 0.961, 12.218], [3.944, 0.869, 10.624], [9.83, 2.774, 5.576], [2.514, 5.866, 5.702], [5.71, 3.415, 8.05], [10.034, 0.283, 12.56], [9.7, 1.795, 13.077], [7.04, 8.724, 5.876], [8.254, 6.95, 14.17], [9.292, 1.625, 14.712], [8.46, 1.379, 8.057], [5.586, 3.785, 9.583], [8.322, 2.367, 12.435], [4.424, 7.41, 6.622], [7.771, 8.392, 14.669], [5.634, 8.903, 5.071], [7.22, 6.1, 10.658], [8.05, 3.259, 11.126], [9.16, 6.843, 7.415], [8.917, 5.226, 5.364], [3.146, 1.955, 9.663], [7.992, 7.188, 9.719], [3.354, 1.25, 6.553], [6.888, 8.104, 7.397], [0.014, 6.393, 12.166], [7.098, 3.296, 5.78], [4.581, 2.198, 6.041], [8.854, 0.055, 7.207], [5.562, 4.308, 13.028], [2.686, 5.221, 13.751], [1.863, 7.658, 7.499], [8.048, 4.879, 11.432], [6.727, 6.871, 11.99], [0.805, 9.792, 12.377], [8.114, 7.74, 5.129], [8.992, 0.891, 22.944], [6.61, 1.168, 17.248], [7.82, 4.372, 19.366], [6.183, 0.889, 22.995], [8.993, 4.394, 22.942], [7.819, 0.904, 19.269], [1.253, 2.64, 21.183], [3.749, 7.89, 22.946], [5.082, 5.714, 17.252], [8.612, 0.148, 16.989], [1.023, 6.271, 13.894], [10.288, 9.638, 22.571], [0.447, 2.717, 12.782], [4.016, 2.643, 18.858], [3.744, 0.896, 22.94], [2.124, 6.03, 17.697], [7.621, 0.891, 21.472], [5.419, 2.881, 17.354], [3.784, 6.139, 20.986], [0.532, 0.157, 15.958], [8.999, 7.892, 22.945], [3.122, 2.561, 12.499], [1.002, 8.821, 13.688], [3.74, 4.394, 22.946], [6.182, 4.389, 22.996], [3.778, 2.647, 20.986], [9.116, 4.295, 15.98], [5.038, 6.14, 22.571], [5.306, 7.47, 16.171], [2.372, 4.392, 21.47], [9.157, 2.576, 18.894], [9.011, 6.164, 18.787], [3.777, 6.204, 18.838], [6.504, 2.641, 21.182], [10.29, 6.14, 22.567], [2.645, 4.342, 19.378], [6.611, 9.08, 13.677], [2.518, 9.976, 17.266], [2.675, 7.91, 19.436], [9.03, 2.639, 20.988], [1.364, 1.148, 17.637], [2.001, 9.092, 15.414], [7.62, 4.391, 21.471], [3.737, 9.587, 18.849], [9.032, 9.639, 20.987], [0.934, 4.391, 22.993], [7.949, 7.913, 19.316], [9.113, 9.543, 18.815], [0.933, 0.89, 22.999], [6.19, 7.892, 22.997], [6.507, 9.64, 21.179], [5.033, 2.641, 22.569], [-0.007, 4.887, 14.752], [4.811, 8.051, 18.153], [6.508, 6.142, 21.185], [5.04, 9.639, 22.57], [1.257, 9.641, 21.183], [3.783, 9.637, 20.988], [10.273, 7.958, 18.21], [9.033, 6.142, 20.985], [5.059, 0.675, 18.523], [2.376, 7.892, 21.472], [2.369, 0.891, 21.472], [2.613, 0.977, 19.338], [5.15, 4.41, 19.31], [1.259, 6.142, 21.177], [7.828, 5.563, 17.222], [10.284, 2.639, 22.572], [-0.071, 4.309, 19.341], [7.625, 7.891, 21.473], [0.94, 7.889, 22.994], [1.145, 7.398, 15.775], [10.317, 5.599, 17.26], [0.779, 6.905, 17.226], [7.892, 2.887, 17.291], [3.864, 4.39, 12.619], [3.844, 8.51, 15.34], [-0.103, 0.775, 18.925], [4.007, 5.717, 11.373], [6.923, 5.556, 13.642], [6.024, 8.171, 12.522], [5.673, 6.394, 14.573], [5.766, -0.065, 14.152], [1.6, 2.528, 11.821], [1.224, 4.352, 18.052], [7.7, 4.296, 14.684], [7.075, 8.314, 16.149], [2.51, 2.811, 17.478], [0.004, 2.881, 17.256], [6.14, 0.505, 15.55], [4.703, 0.515, 13.261], [6.361, 4.42, 17.902]]}, "run_times": ["melt and quench of 2 cells with the learned potential PET-MAD, 64 runs (164 atoms): 2,217 to 6,527 s each on 4 vCPUs (AMD EPYC, Intel Xeon).", "r²SCAN relaxation, 128 runs (164 atoms): 104 to 839 s each on 16 vCPUs (AMD EPYC, Intel Xeon).", "HSE06 single point, 4 runs (164 atoms): 380 to 562 s each on 16 vCPUs (AMD EPYC)."]}